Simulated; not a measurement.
{"formula": "ErCu2In", "space_group": "Fm-3m", "property": "Bader charges", "method": {"name": "r²SCAN, with Bader's analysis of the density", "program": "our DFT code", "known_error": "In our tests on ten compounds of lanthanides with 4f in the core, our DFT code's charge on the lanthanide was 0.03 to 0.08 e higher than VASP's, and no other element's differed by more."}, "notes": ["A Bader charge is not an oxidation state: in a salt it's usually smaller, and in an alloy it also counts how the atoms share the space.", "Our own script averages the atoms' charges, and gives any maximum of the density on a bond between two like atoms of a non-metal or metalloid to those atoms.", "Electrons between the atoms, as in an electride, count as an atom's unless the density has a maximum there.", "The remaining notes are on the crystal's structure and ground state.", "Er is calculated as trivalent, with its 4f electrons held in the core, so their moment and levels are left out. Its PAW file is pslibrary's, regenerated with an added f projector that was set by agreement with VASP."], "values": {"mean_charges_e": {"Er": 1.48, "Cu": -0.64, "In": -0.21}, "mean_basin_volumes_Å3": {"Er": 15.2, "Cu": 16.8, "In": 20.9}}, "structure": {"cell": {"a": 6.533}, "sites": [["Er", "4a", 0, 0, 0], ["Cu", "8c", 0.25, 0.25, 0.25], ["In", "4b", 0.5, 0.5, 0.5]], "relaxed_in": "r²SCAN", "starting_structure": "a measured one from the Crystallography Open Database"}, "ground_state": {"method": "r²SCAN", "program": "our DFT code", "energy_above_hull_meV_per_atom": 32, "magnetic_order_without_4f_moments": "none"}, "run_times": {"this_property": ["Our DFT code, r²SCAN single point with Bader charges (4 atoms, 15×15×15 k-mesh): 13 s on 4 vCPUs (AMD EPYC)."]}}